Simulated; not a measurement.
{"title": "A matched pair for the selective deposition of Ru: Ru(tmm)(CO)₃, with HexSH as the inhibitor, on Ru(0001) and on SiO₂", "precursor": "Ru(tmm)(CO)₃ [tricarbonyl(trimethylenemethane)ruthenium]", "inhibitor": "HexSH [hexanethiol]", "co-reactant": "H₂ [hydrogen]", "series": ["Selective deposition: Ru(tmm)(CO)₃ [tricarbonyl(trimethylenemethane)ruthenium], after each inhibitor, on two surfaces. The first is bare Ru(0001), and the second is amorphous SiO₂ with 4.1 OH per nm²"], "method": "Plane-wave PAW DFT, on periodic slabs. Learned potentials quenched any glass and proposed the poses and paths, and r²SCAN+rVV10 refined the lowest, so it gives the structures, bond lengths and charges. The other functionals' energies are single points on those structures, with hybrids only where the slab has a gap. A lower pose or path may exist, and only a few sorts of first reaction were searched. On a layer those were up to three sorts at what is left of the surface, and one attack on the inhibitor.", "known_errors": "Such calculations failed our test of whether they predict a measured selectivity. A kinetic rule, which we fixed beforehand, turned their energies into a call of growth on one surface, on the other, or with no selectivity. It was right for 22 of 50 published cases (44%), where always saying “no selectivity” is right for 25. Of the 25 selective cases it got 6 and had 3 backwards, and it called 9 of the other 25 selective. Where all the functionals agreed it was right for 19 of 38. On 24 further cases it got 11, as does that same guess. This tests the slabs, the energies and that rule together, and says nothing of any one energy's accuracy. The simpler comparisons of rates that are given here weren't tested themselves, and neither they nor the methods' agreement should be read as a forecast of whether or where a film grows. Each surface is one small, ideal patch, which is taken to stay as it is. A rate is that of the most reactive site that was found, however scarce, so a face with few such sites can seem as reactive as one with many. Steps, grain boundaries, dirt, later reactions, the precursor's decomposition in the gas and the growth of nuclei are left out, so a ratio of first steps' rates isn't a film's selectivity. This method's transition states missed our check against measurements: r²SCAN+rVV10 put 18 of 19, mostly of small molecules on silicon and metals, lower against the gas than experiments do, and was off by 0.38 eV on average (76% of their mean size, or 3.7 decades in a rate at 250 °C), and rev-vdW-DF2 by 0.30 eV (59%). A second check judged r²SCAN+rVV10's mean errors by pass marks that we fixed beforehand. Its measurements are mostly of small molecules, and its desorptions mostly of weakly bound ones, near 200 K. The 55 free-energy barriers to desorption from metals were 22% off, mostly too high, which passes, but is no better than guessing one value for all (rev-vdW-DF2 was 30% off, mostly too low, and misses). Without Au and Ag r²SCAN+rVV10's error is 32%, which would miss. The 31 on bare oxides and graphite were 18% off, which passes (rev-vdW-DF2 was 29% off, and misses). The 20 prefactors of desorption were 1.5 decades off, mostly too high, which only just passes, but is no better than guessing one value for all. The 16 free-energy barriers to a first reaction on metals were 26% off, mostly too low, which misses (rev-vdW-DF2 was 26% off, mostly too low, and misses). The 14 free-energy barriers to a layer's decomposition on metals were 51% off, mostly too high, which misses, and is no better than guessing one value for all (rev-vdW-DF2 was 50% off, and misses). The worst was four times too high, in a perfect layer that left its fragments no free site, and 3 more layers gave no value. The 10 chances that a precursor reacts at a collision were 4.2 decades off, too high in 8, which misses, and is no better than guessing one value for all (rev-vdW-DF2 was 4.0 decades off, too high in 8, and misses). About half of those references are our estimates from the dose that saturates a face, whereas the calculation is for its best site. The 12 chances that H₂ or CH₄ reacts at a collision with a metal were 1.6 decades off, too high in 12, which passes (rev-vdW-DF2 was 1.0 decades off, too high in 10, and passes). The 43 full layers' densities were 27% off, which misses. On metals the outcome was right for 42 of 43 molecules that react on heating, and 18 of 27 that leave whole, which misses. Another 5 of its slowest cases hadn't ended. No rate was checked for a precursor of Mo, Ru or Hf, on a native oxide, or for any precursor on a layer. The SiO₂ slab isn't in its lowest form. The values here count from the slab as it was prepared, unless they say otherwise.", "definitions": "Energies are electronic ones, in eV, with no zero-point term. A binding energy, a top and a reaction energy count from the surface and the molecule apart, and are negative where they lie lower. A reaction's top is its highest saddle, or what stands in for one, and its products may lie higher still. Its barrier is that top above the whole molecule's bound state, as it's given. No barrier was searched between that state and the gas or a path's start, so the desorption barrier is taken as the binding's size. A reaction's values are those of the site where its path was followed, and its product may lie lower at another. A table of the fastest reaction's rates takes each method's own fastest at each temperature. But on a layer each reaction's way in from the gas was followed too, and gives the top where it's the harder step. A layer's loss counts from the intact layer, with any co-reactant apart. It's that of one of the better-held molecules, so a weaker one may go sooner, and the last ones later. A method that has no value for it is given r²SCAN+rVV10's in the fates. Those and the uptakes are a freshly dosed layer's, before any co-reactant. A star marks what is bound to the surface, and ·H a molecule or ligand that has taken up a hydrogen.", "rates": {"about": "Rates are by transition-state theory, from each named method's energies on r²SCAN+rVV10's structures, with a value for each temperature. The spread is the range of the methods' logarithms. rev-vdW-DF2 and optB88-vdW are close kin, so their agreement shows little. Gases are ideal, with their translation, rigid rotation, symmetry number and spin. Calculated vibrations are r²SCAN+rVV10's harmonic ones, of the whole molecule and of the surface's light atoms that it engages. A small imaginary one counts as real, and any under 50 cm⁻¹ is raised to that. Estimated vibrations come from a rule of ours, which turns a gas's rigid motions into soft vibrations and is fitted to calculated ones, so their prefactors are only typical ones. On 919 calculated states, most of them outside that fit, it misses the free energy's thermal part by 12% on average (about 13-fold in a rate at 280 °C), and by far more with bulky ligands, so it's shifted to match a like calculated state where there is one. For a bulky precursor that is bonded or reacting on an insulator's layer, that shift instead comes from fits of ours to how tightly its structure is held, made on about 4,000 calculated states. With each face left out in turn, they miss those states' thermal part by 5% on average (about threefold in a rate at 250 °C). They're less sure in the most crowded states, and at a top that is no saddle. On a conductor's layer the same fits are used, and are less sure, since they were made on insulators. They're corrected there by half of their mean miss on the clean face, for that precursor or else for others. Every site is taken to cover 0.2 nm², to match the calculated one, to ignore its neighbours and to trap each molecule that strikes it while it's empty. Desorption follows from that by detailed balance. “At once” marks a constant over kT/h, about 10¹³ s⁻¹, where this theory fails and no spread is given. A reaction's rate is how fast an unreacted site is converted for good, if that were its only reaction. A product can fall back until its by-product leaves, or until a further step uses it up, which is assumed to take a second. Only the time that a site spends unreacted is counted, so a rate can exceed that step's. A reaction with no barrier, whose product lies below the bound molecule, is taken straight from the gas, with no wait as that molecule, so its rate is an upper limit. A layer's group that leaves as a molecule counts as lost only once it's in the gas. An H atom that splits off an arriving molecule on a metal is assumed not to return. The rate includes the wait for a molecule, so it can't exceed the collisions, and methods that all reach that limit may still differ on the barrier. Tunnelling, other conformers and a weakly bound molecule's free gliding are left out, so the spread isn't the whole error. These are single steps on an ideal face, and not rates of growth.", "celsius": [150, 250, 350], "pressures_Pa": {"precursor": 10, "inhibitor": 100, "co-reactant": 100}}, "surfaces": {"Ru(0001)": {"is": "bare Ru(0001)", "work_function_eV": {"r²SCAN+rVV10": 5.15}}, "SiO₂": {"is": "amorphous SiO₂ with 4.1 OH per nm²", "note": "This is one patch of 1.5 nm² of one glass, whose sites differ from each other and from other patches'. It has strained small rings, and hollows about 5 Å deep.", "its_form_here": "These are the values of another form of the surface, 0.02 eV below the prepared one in r²SCAN+rVV10, to which it relaxed once a molecule was taken off.", "slab's_band_edges_from_the_vacuum_eV": {"r²SCAN+rVV10": {"highest_filled": -7.92, "lowest_empty": -1.73}, "HSE06-D3(BJ)": {"highest_filled": -8.86, "lowest_empty": -1.55}}}}, "precursor_on_the_clean_surfaces": {"Ru(0001)": {"cell": "1.01 nm², 64 atoms before the gas, 3×3 k-points and 540 eV", "doubts": ["Some of these results are doubtful; see the notes after them."], "whole_molecule": {"held_by": "10 bonds between its C and the face's Ru, 3 bonds between its Ru and the face's Ru and 1 bond between its O and the face's Ru", "shortest_distances_Å": {"its C to the face's Ru": 2.0, "its Ru to the face's Ru": 2.66, "its O to the face's Ru": 2.19}, "its_most_stretched_bond": "Ru–C, by 61%", "bader_charge_of_the_bound_molecule_e": -1.39, "binding_energy_eV": {"r²SCAN+rVV10": -4.17, "rev-vdW-DF2": -3.54, "optB88-vdW": -3.2, "spread": "0.97 eV (23%)"}, "vibrations": "calculated", "desorption": {"log10_prefactor_per_second_at_250_C": 18.9, "log10_rate_constant_per_second": {"r²SCAN+rVV10": [-32.3, -22.5, -15.8], "rev-vdW-DF2": [-24.7, -16.3, -10.7], "optB88-vdW": [-20.7, -13.1, -8.0], "spread": [11.6, 9.4, 7.8]}}}, "fastest_reaction_by_r²SCAN+rVV10_at_250_C": {"equation": "Ru(tmm)(CO)₃ → C₇H₅O₃Ru* + H*, by C–H scission", "doubts": ["Its top is the highest structure on the lowest way through all that DFT's search calculated, and may be no true saddle.", "Some of these results are doubtful; see the notes after them."], "sort": "scission of one of its C–H bonds", "lengths_at_its_top_Å": {"C–H, parting": 1.57}, "bader_charge_of_the_gas's_atoms_at_its_end_e": -1.74, "reaction_energy_eV": {"r²SCAN+rVV10": -4.55, "rev-vdW-DF2": -3.88, "optB88-vdW": -3.49, "spread": "1.06 eV (23%)"}, "vibrations": "calculated", "log10_prefactor_per_second_at_250_C": 13.1, "notes_on_the_results": {"doubts": ["An approximate top stands in for its transition state, so its rate is rough."]}}, "other_reactions": [{"equation": "Ru(tmm)(CO)₃ → Ru(tmm)(CO)₂* + CO*", "doubts": ["Some of these results are doubtful; see the notes after them."], "r²SCAN+rVV10": {"reaction_energy_eV": -4.26}, "notes_on_the_results": {"doubts": ["At 250 °C its product mostly falls back.", "Its top has no imaginary vibration among the atoms that were moved, so it's very flat, or needs more of the face to move.", "Its reaction energy is that of a lower form of the product, to which no way was calculated."]}}], "notes_on_the_results": {"doubts": ["The bound molecule has a bond far longer than in the gas (Ru–C, by 61%), so it's only loosely called whole. Its binding, and the barriers that count from it, are those of a molecule that has already opened or partly come apart."]}}, "SiO₂": {"whole_molecule": {"held_by": "1 hydrogen bond between its O and the face's H", "shortest_distances_Å": {"its O to the face's H": 2.04}, "bader_charge_of_the_bound_molecule_e": 0.04, "binding_energy_eV": {"r²SCAN+rVV10": -0.86, "rev-vdW-DF2": -0.73, "optB88-vdW": -1.06, "HSE06-D3(BJ)": -0.93, "ωB97M-V": -0.89, "spread": "0.33 eV (38%)"}, "vibrations": "calculated", "desorption": {"log10_prefactor_per_second_at_250_C": 17.6, "log10_rate_constant_per_second": {"r²SCAN+rVV10": [8.8, 10.5, 11.6], "rev-vdW-DF2": [10.3, 11.7, 12.7], "optB88-vdW": [6.3, 8.5, 9.9], "HSE06-D3(BJ)": [7.9, 9.8, 11.0], "ωB97M-V": [8.4, 10.2, 11.4], "spread": [4.0, 3.2, 2.8]}}}, "fastest_reaction_by_r²SCAN+rVV10_at_250_C": {"equation": "O–H* + Ru(tmm)(CO)₃ → O–Ru(CO)₃(tmm·H)*", "doubts": ["Some of these results are doubtful; see the notes after them."], "sort": "addition of the face's O–H to its tmm ligand and its Ru", "lengths_at_its_top_Å": {"O–H, parting": 1.51, "H–C, forming": 1.3, "Ru–O, forming": 3.41}, "bader_charge_of_the_gas's_atoms_at_its_end_e": 0.73, "reaction_energy_eV": {"r²SCAN+rVV10": -1.23, "rev-vdW-DF2": -1.05, "optB88-vdW": -1.39, "HSE06-D3(BJ)": -1.19, "ωB97M-V": -1.33, "spread": "0.34 eV (28%)"}, "vibrations": "calculated", "log10_prefactor_per_second_at_250_C": 12.0, "notes_on_the_results": {"doubts": ["By r²SCAN+rVV10 at 250 °C its product mostly falls back, so its rate rests on the assumed further step, and would be higher if that is quicker.", "Its reaction energy is that of a lower form of the product, to which no way was calculated."]}}, "other_reactions": [{"equation": "Ru(tmm)(CO)₃ → Ru(tmm)(CO)₂* + CO", "doubts": ["Some of these results are doubtful; see the notes after them."], "r²SCAN+rVV10": {"reaction_energy_with_the_by_product_in_the_gas_eV": 0.93}, "notes_on_the_results": {"doubts": ["Its saddle is very loose, or another motion's."]}}]}}, "inhibitor_on_the_clean_surfaces": {"Ru(0001)": {"cell": "1.01 nm², 64 atoms before the gas, 3×3 k-points and 510 eV", "whole_molecule": {"held_by": "2 bonds between its S and the face's Ru", "shortest_distances_Å": {"its S to the face's Ru": 2.3}, "bader_charge_of_the_bound_molecule_e": -0.03, "binding_energy_eV": {"r²SCAN+rVV10": -2.33, "rev-vdW-DF2": -1.97, "optB88-vdW": -1.95, "spread": "0.38 eV (16%)"}, "vibrations": "calculated", "desorption": {"log10_prefactor_per_second_at_250_C": 18.7, "log10_rate_constant_per_second": {"r²SCAN+rVV10": [-8.6, -3.4, 0.1], "rev-vdW-DF2": [-4.4, 0.0, 3.0], "optB88-vdW": [-4.2, 0.2, 3.2], "spread": [4.4, 3.6, 3.1]}}}, "fastest_reaction_by_r²SCAN+rVV10_at_250_C": {"equation": "HexSH → C₆H₁₃S* + H*", "doubts": ["Some of these results are doubtful; see the notes after them."], "sort": "a reaction in which its S–H bond parts", "bader_charge_of_the_gas's_atoms_at_its_end_e": -0.56, "vibrations": "calculated", "notes_on_the_results": {"doubts": ["No barrier was found on the path to its product, so its rate is an upper limit."]}}, "other_reactions": [{"equation": "HexSH → C₆H₁₃S* + H*, by S–H scission", "doubts": ["Some of these results are doubtful; see the notes after them."], "notes_on_the_results": {"doubts": ["Another proposed path, which might be lower, came to nothing in DFT."]}}, {"equation": "HexSH → C₆H₁₃S* + H*, by C–H scission", "doubts": ["Some of these results are doubtful; see the notes after them."], "notes_on_the_results": {"doubts": ["Another proposed path, which might be lower, came to nothing in DFT.", "Its reaction energy is that of a lower form of the product, to which no way was calculated."]}}]}, "SiO₂": {"whole_molecule": {"held_by": "2 hydrogen bonds between its S and the face's H", "shortest_distances_Å": {"its S to the face's H": 2.21}, "bader_charge_of_the_bound_molecule_e": 0.09, "binding_energy_eV": {"r²SCAN+rVV10": -1.04, "rev-vdW-DF2": -0.99, "optB88-vdW": -1.29, "HSE06-D3(BJ)": -1.16, "ωB97M-V": -1.05, "spread": "0.30 eV (29%)"}, "vibrations": "calculated", "desorption": {"log10_prefactor_per_second_at_250_C": 17.9, "log10_rate_constant_per_second": {"r²SCAN+rVV10": [6.9, 9.0, 10.4], "rev-vdW-DF2": [7.5, 9.6, 10.9], "optB88-vdW": [3.9, 6.6, 8.4], "HSE06-D3(BJ)": [5.4, 7.8, 9.4], "ωB97M-V": [6.8, 8.9, 10.4], "spread": [3.6, 3.0, 2.5]}}}, "fastest_reaction_by_r²SCAN+rVV10_at_250_C": {"equation": "OH* + HexSH → C₆H₁₃S* + H₂O", "sort": "condensation of its S–H with the face's O–H group", "lengths_at_its_top_Å": {"S–H, parting": 2.88, "Si–O, parting": 2.25, "H–O, forming": 0.98, "Si–S, forming": 2.16}, "reaction_energy_with_the_by_product_in_the_gas_eV": {"r²SCAN+rVV10": 0.34, "rev-vdW-DF2": 0.29, "optB88-vdW": 0.1, "HSE06-D3(BJ)": 0.15, "ωB97M-V": 0.29, "spread": "0.24 eV (71%)"}, "desorption_barrier_of_the_by_product_eV": {"r²SCAN+rVV10": 0.38, "rev-vdW-DF2": 0.35, "optB88-vdW": 0.39, "HSE06-D3(BJ)": 0.36, "ωB97M-V": 0.36, "spread": "0.04 eV (11%)"}, "vibrations": "calculated", "log10_prefactor_per_second_at_250_C": 12.3}, "other_reactions": [{"equation": "HexSH → C₆H₁₃S* + H*, by S–H scission, opening one of the face's Si–O bonds", "doubts": ["Some of these results are doubtful; see the notes after them."], "notes_on_the_results": {"doubts": ["At 250 °C its product mostly falls back.", "One of its bonds parts where no saddle was located, so its saddle is that of another stage.", "A path with a saddle 0.16 eV lower was passed over, for its poorer product or its other stages."]}}]}}, "inhibitor_layers": {"Ru(0001)": {"form": "a layer of C₆H₁₃S from HexSH, held by S–Ru bonds (HexSH → C₆H₁₃S* + ½ H₂)", "molecules_in_the_cell": 9, "molecules_per_nm2": 5.7, "height_Å": 10.6, "bonds_to_the_face": {"S–Ru": {"for_each_molecule": 2.9, "mean_Å": 2.37}}, "share_of_the_face_hidden_from_above": 0.99, "widest_opening_from_above_Å": 0.4, "widest_opening_with_one_missing_Å": 1.2, "energy_of_adding_the_first_eV": {"r²SCAN+rVV10": -3.2, "rev-vdW-DF2": -2.84, "optB88-vdW": -2.82, "spread": "0.38 eV (12%)"}, "loss_by_heat": {"equation": "C₆H₁₃S* → C₆H₁₃* + S*", "doubts": ["Some of these results are doubtful; see the notes after them."], "reaction_energy_eV": {"r²SCAN+rVV10": 0.09, "rev-vdW-DF2": 0.09, "optB88-vdW": 0.12, "spread": "0.03 eV"}, "vibrations": "calculated and estimated", "log10_rate_of_crossing_its_top_per_molecule_per_second": {"r²SCAN+rVV10": [4.2, 5.9, 7.1], "rev-vdW-DF2": [5.6, 7.0, 8.0], "optB88-vdW": [5.7, 7.2, 8.1], "spread": [1.5, 1.3, 1.0]}, "notes_on_the_results": {"doubts": ["By r²SCAN+rVV10 at 250 °C its product mostly falls back, so its rate of crossing is an upper limit on its decomposing by this path.", "In C₆H₁₃S* → C₆H₁₃* + S* nothing was followed to the gas. Its products were reached by no joined path, and may still lie far above their lowest places. So the molecule may decompose nearly as fast as it crosses that top.", "Its reaction energy is that of a lower form of the product, to which no way was calculated.", "The layer is crowded, in that its weakest molecule gains 0.8 eV less than a lone one in r²SCAN+rVV10. Any one molecule's loss can relieve that, so a fast loss may only thin the layer."]}}, "loss_by_H₂": {"equation": "C₆H₁₃S* + H₂ → HexSH + H*", "doubts": ["Some of these results are doubtful; see the notes after them."], "note": "In r²SCAN+rVV10 its top is crossed far faster than this, and the rate is set by the escape of what leaves.", "reaction_energy_with_the_by_product_adsorbed_eV": {"r²SCAN+rVV10": 0.8, "rev-vdW-DF2": 0.85, "optB88-vdW": 0.88, "spread": "0.08 eV (10%)"}, "reaction_energy_with_the_by_product_in_the_gas_eV": {"r²SCAN+rVV10": 2.2, "rev-vdW-DF2": 2.04, "optB88-vdW": 2.35, "spread": "0.31 eV (14%)"}, "the_same_with_the_product_settled_to_a_lower_form_which_the_rates_do_not_use_eV": {"r²SCAN+rVV10": 2.05, "rev-vdW-DF2": 1.91, "optB88-vdW": 2.22, "spread": "0.31 eV (15%)"}, "vibrations": "calculated", "notes_on_the_results": {"doubts": ["Another proposed path, which might be lower, came to nothing in DFT.", "A stretch of its way has no located saddle, and a higher one may lie there.", "This is of H₂'s binding. No bound state of the whole molecule was found.", "The layer is crowded, in that its weakest molecule gains 0.8 eV less than a lone one in r²SCAN+rVV10. Any one molecule's loss can relieve that, so a fast loss may only thin the layer."]}}}, "SiO₂": {"form": "a layer of C₆H₁₃S from HexSH, held by S–Si bonds, in place of some of the face's OH (HexSH + OH* → C₆H₁₃S* + H₂O)", "molecules_in_the_cell": 5, "molecules_per_nm2": 3.4, "height_Å": 5.7, "bonds_to_the_face": {"S–Si": {"for_each_molecule": 1.0, "mean_Å": 2.11}}, "share_of_the_face_hidden_from_above": 1.0, "widest_opening_from_above_Å": 0.2, "widest_opening_with_one_missing_Å": 3.3, "face's_protons_left_in_the_cell": {"O–H": 1}, "energy_of_adding_the_first_eV": {"r²SCAN+rVV10": -0.01, "rev-vdW-DF2": -0.03, "optB88-vdW": -0.29, "HSE06-D3(BJ)": -0.21, "ωB97M-V": -0.08, "spread": "0.28 eV"}, "notes_on_the_results": {"doubts": ["By r²SCAN+rVV10 this form wouldn't be taken up in 100 s at 100 Pa and then stay for a second, between 100 and 300 °C, so the layer may not form.", "At 200 °C, with the inhibitor at 100 Pa and what it gives off at 0.1 Pa, this layer's free energy is about 1.2 eV a cell above that of a layer of 1 molecule, by r²SCAN+rVV10 and a lone molecule's thermal terms. So it would fill only with more of the inhibitor, or less of that gas."]}}}, "precursor_on_a_full_layer": {"Ru(0001)": {"note": "These take the layer as given, though r²SCAN+rVV10 doesn't show it to stay at 150 or 250 or 350 °C.", "cell": "1.57 nm², with 280 atoms in the slab and its layer, 2×2 k-points and a cutoff of 540 eV", "whole_molecule": {"held_by": "no bond or hydrogen bond, going by distances", "shortest_distances_Å": {"its O to an inhibitor's H": 2.69}, "height_of_its_Ru_above_the_undisturbed_layer's_highest_heavy_atom_Å": 3.9, "bader_charge_of_the_bound_molecule_e": -0.01, "binding_energy_eV": {"r²SCAN+rVV10": -0.32, "rev-vdW-DF2": -0.25, "optB88-vdW": -0.41, "spread": "0.16 eV (50%)"}, "vibrations": "estimated", "desorption": {"log10_rate_constant_per_second": {"r²SCAN+rVV10": ["at once", "at once", "at once"], "rev-vdW-DF2": ["at once", "at once", "at once"], "optB88-vdW": ["at once", "at once", "at once"]}}}, "fastest_reaction_by_r²SCAN+rVV10_at_250_C": {"equation": "Ru(tmm)(CO)₃ → Ru(tmm)(CO)₂* + CO*", "doubts": ["Its way in between the inhibitors wasn't followed all the way from the gas, and may have a higher point.", "Some of these results are doubtful; see the notes after them."], "sort": "scission of its Ru–CO bond", "lengths_at_its_top_Å": {"Ru–C, parting": 2.21}, "reaction_energy_eV": {"r²SCAN+rVV10": 0.8, "rev-vdW-DF2": 1.18, "optB88-vdW": 1.12, "spread": "0.38 eV (47%)"}, "vibrations": "estimated", "log10_prefactor_per_second_at_250_C": 9.0, "notes_on_the_results": {"doubts": ["By r²SCAN+rVV10 at 250 °C its product mostly falls back, so its rate rests on the assumed further step, and would be higher if that is quicker.", "Its product is a lower form that another search met, perhaps at another place, and no path to that form was searched.", "The search moved inhibitors by up to 2.4 Å across the face, and the energies include that. No barrier to those moves was calculated, so the layer may block more than this shows."]}}}, "SiO₂": "It wasn't calculated, since this layer isn't shown to stay at any of these temperatures, by any of the methods."}, "precursor_on_a_layer_with_one_molecule_missing": {"Ru(0001)": {"note": "These take the layer as given, though r²SCAN+rVV10 doesn't show it to stay at 150 or 250 or 350 °C.", "cell": "1.57 nm², with 260 atoms in the slab and its layer, 2×2 k-points and a cutoff of 540 eV", "whole_molecule": {"held_by": "no bond or hydrogen bond, going by distances", "shortest_distances_Å": {"its H to an inhibitor's H": 2.26}, "height_of_its_Ru_above_the_undisturbed_layer's_highest_heavy_atom_Å": 1.6, "bader_charge_of_the_bound_molecule_e": -0.01, "binding_energy_eV": {"r²SCAN+rVV10": -0.59, "rev-vdW-DF2": -0.5, "optB88-vdW": -0.79, "spread": "0.29 eV (49%)"}, "vibrations": "estimated", "desorption": {"log10_prefactor_per_second_at_250_C": 17.6, "log10_rate_constant_per_second": {"r²SCAN+rVV10": [11.9, 13.0, "at once"], "rev-vdW-DF2": [12.9, "at once", "at once"], "optB88-vdW": [9.5, 11.0, 12.1], "spread": [3.4, null, null]}}}, "other_reactions": [{"equation": "Ru(tmm)(CO)₃ → C₇H₅O₃Ru* + H*, by C–H scission", "r²SCAN+rVV10": {"reaction_energy_eV": 0.16}}]}, "SiO₂": "It wasn't calculated, since this layer isn't shown to stay at any of these temperatures, by any of the methods."}, "comparison": {"about": "These are calculated steps on ideal slabs, and no forecast of whether or where a film grows, even where the methods agree. A rule that we built on such steps called 22 of 50 published cases of selective deposition rightly (44%), where always saying “no selectivity” gets 25. What follows comes from the same states as the rates above. The precursor's uptake is how often an empty site gains it for at least a second. Where the bound molecule stays that long, every collision is assumed to count, less any that a calculated saddle before that state turns back. Otherwise it's the collisions times the chance of its likeliest reaction that leaves its central atom there. It has a range where a product can fall back or carry that atom off, or where the whole molecule, if it ignored its neighbours, would fill most sites but leaves within a second, as the further step that uses that state up takes a second or no time. Where r²SCAN+rVV10 has a by-product leave within that second, its calculated exit is the further step, and gives no range. By our own criterion the inhibitor stays where a lone molecule takes the layer's form within 100 s at 100 Pa, and then can't return to the gas within a second. A form that loses an H to a metal, or an acidic one to a bare metallic nitride's N or a metal's adsorbed O (whose hop to the metal is assumed), stays instead unless it's over 0.2 eV uphill in free energy, with that H adsorbed or gone as H₂ at 0.1 Pa, and always where we lack the H's energy. The layer is then taken to be complete, unless heat removes one of its molecules, or takes one over the top of a scission on a metal (other than a β hydrogen's), within a second, which may only thin it, and the precursor then has no rate. Nor has it where a form that wouldn't last crosses such a top, or loses one of two fragments other than H, sooner than it returns to the gas. Otherwise, where no form stays the surface is taken to be clean, though a few molecules may still break there, and where only another form does, whose layer wasn't calculated, the precursor has no rate. A layer is full by our own cut-off on what a further molecule gains, and a missing molecule's site is as it was before the inhibitor came. Further bonds, cross-links and reactions of a molecule's leftover ligands are left out, and only a few sorts of loss were searched. A form that has given off a by-product is assumed not to return, though on a hydroxylated oxide it might, by taking a neighbouring OH's proton.", "the_inhibitor's_fate": {"Ru(0001)": {"r²SCAN+rVV10": ["thins or decomposes", "thins or decomposes", "thins or decomposes"], "rev-vdW-DF2": ["thins or decomposes", "thins or decomposes", "thins or decomposes"], "optB88-vdW": ["thins or decomposes", "thins or decomposes", "thins or decomposes"]}, "SiO₂": {"r²SCAN+rVV10": ["reacts too slowly to stay", "reacts too slowly to stay", "reacts too slowly to stay"], "rev-vdW-DF2": ["reacts too slowly to stay", "reacts too slowly to stay", "reacts too slowly to stay"], "optB88-vdW": ["reacts too slowly to stay", "reacts too slowly to stay", "reacts too slowly to stay"], "HSE06-D3(BJ)": ["reacts too slowly to stay", "reacts too slowly to stay", "reacts too slowly to stay"], "ωB97M-V": ["reacts too slowly to stay", "reacts too slowly to stay", "reacts too slowly to stay"]}}, "log10_of_the_precursor's_uptake_on_Ru(0001)_over_that_on_SiO₂": {"without the inhibitor": {"r²SCAN+rVV10": [7.6, 8.0, "7.0 to 9.6"], "rev-vdW-DF2": [8.5, "7.9 to 9.6", "7.5 to 11.0"], "optB88-vdW": [4.5, "4.7 to 6.4", "4.8 to 8.3"], "spread": [4.0, 3.3, 2.7]}}, "at_250_C": {"the inhibitor": "By r²SCAN+rVV10, on Ru(0001) the inhibitor thins or decomposes, and on SiO₂ it reacts too slowly to stay. On Ru(0001) heat breaks up a better-held molecule of the layer in very roughly 10^-6 s (C₆H₁₃S* → C₆H₁₃* + S*, +0.1 eV), though its fragments may rejoin. What that leaves can differ from the calculated gap.", "without the inhibitor": "By r²SCAN+rVV10, on Ru(0001) the precursor binds by 4.2 eV and stays, and is assumed to be taken up at every collision, which is an upper limit, as any barrier on its way in is left out. On Ru(0001) its bound state already has a bond far longer than in the gas, and so is partly reacted. On SiO₂ the precursor is taken up by reacting (O–H* + Ru(tmm)(CO)₃ → O–Ru(CO)₃(tmm·H)*), at about 10^-4 s⁻¹. Its calculated uptake is at least tenfold faster on Ru(0001) by all 3 methods."}}, "run_times": {"about": "Measured hours of all the calculations that this pair draws on, most of which other records share. A card is a GPU.", "programs": ["dft", "dft", "PET-MAD-S 1.6.0", "dft-python", "simple-dftd3 1.7"], "r²SCAN+rVV10": {"core_hours": 2200.1}, "rev-vdW-DF2": {"core_hours": 280.67}, "optB88-vdW": {"core_hours": 364.67}, "HSE06-D3(BJ)": {"core_hours": 1.34, "card_hours": 0.13}, "ωB97M-V": {"core_hours": 4.88, "card_hours": 0.3}, "searches, and other runs": {"core_hours": 1006.3, "card_hours": 0.35}}}